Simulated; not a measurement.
{"material": "amorphous SiO₂/largely crystalline HfO₂ with an oxide layer of 75% Eu and 25% Pr", "family": "dipole layers between amorphous silica and largely crystalline hafnia", "design": {"dopant": "Eu", "codopant": "Pr", "share": 25}, "added_cations_1e14_per_cm2": {"Eu": 5.44, "Pr": 1.81}, "method": "Learned potentials made this structure. NEP89 quenched the two films, and PET-MAD relaxed them, and then, with every mass set to 25 u, melted the middle of the stack at 5000 K, held it at 3200 K for 4.5 ps, cooled it to 1400 K in 9 ps and then to 100 K, and relaxed it. r²SCAN in VASP at 420 eV (PAW, Γ point, dipole correction) then relaxed it for up to 12 steps, towards 0.12 eV/Å. Atoms tagged 0 stayed where the potentials put them, and those tagged 2 moved as one body. A threshold shift is the vacuum step of a blank, which is the same stack with a layer of HfO₂, less this stack's. The learned potential is poor for open 4f shells, so it melted Y in place of Eu, and only the DFT relaxation tells the two apart. There Eu is trivalent, with its 4f electrons held in the core, so their levels are left out of the gap. The learned potential is poor for open 4f shells, so it melted La in place of Pr, and only the DFT relaxation tells the two apart. There Pr is trivalent, with its 4f electrons held in the core, so their levels are left out of the gap. Our DFT code has no PAW file of Eu, Gd or Yb with 4f in the core, so VASP calculated these cells. The undoped ones are our DFT code's.", "check_against_measurements": "This method missed its check: for six elements, differences between mean shifts were 0.32 V off, where 0.25 was allowed and predicting no change gives 0.44. That supports a large change's direction, and not its size. The other quantities are unchecked. No measured shift was compared for Eu. No measured shift was compared for Pr.", "limits": "There is no silicon channel, gate metal or fixed charge, and the layer was put at the interface by hand. The potentials have no explicit long-range electrostatics. PET-MAD's energies favour large dipoles more than r²SCAN's do, so it probably exaggerates differences between layers. The slab's free faces can set its gap. The melt's height is fixed by an assumed volume for each oxide, which the added thickness mostly repeats.", "note": "This is one small glass. Its step scatters from glass to glass by 0.6 to 1.2 V, depending on the layer, so only the mean of many is a prediction. A state's shares are of its weight inside VASP's PAW spheres, and another division would give other shares.", "caution": "Some of these results are doubtful; see the notes after them.", "zero_of_the_shifts": "The blank only adds HfO₂ to HfO₂, which should shift nothing, yet its vacuum step lies 0.26 ± 0.05 V from that of the stack with no layer, for an unknown cause. So the zero of these shifts is unsure by about that much, and those from the blank were mostly more negative than the measured ones.", "threshold_shift_of_all_cells_V": {"mean": -0.383, "standard_error": 0.066, "cells": 128, "mean_from_the_stack_with_no_layer": -0.118}, "r2SCAN": {"vacuum_step_hafnia_less_silica_eV": -1.578, "slab_gap_eV": 3.945, "highest_filled_state_shares": {"Si": 0.0, "O": 0.88, "Hf": 0.0, "Pr": 0.03, "Eu": 0.09}, "lowest_empty_state_shares": {"Si": 0.0, "O": 0.15, "Hf": 0.85, "Pr": 0.0, "Eu": 0.0}, "threshold_shift_V": -0.727, "largest_force_left_eV_per_angstrom": 0.087, "dopants": {"Eu": {"effective_coordination_number": 5.75, "oxygen_bond_angstrom": 2.313, "share_of_its_oxygens_on_Si": 0.32, "share_of_its_oxygens_on_Hf": 0.68}, "Pr": {"effective_coordination_number": 5.19, "oxygen_bond_angstrom": 2.381, "share_of_its_oxygens_on_Si": 0.73, "share_of_its_oxygens_on_Hf": 0.36}}, "Si_O_Si_bridges": 41, "oxygens_on_one_Si": 14, "O_O_bonds": 0}, "structure_from_the_learned_potentials": {"cell_angstrom": [10.5, 10.5, 29.0], "elements": "Si O Si Si Si O O Si O O Si O O O O O Si O Si O O O O Si O Si Si O O O O Si O O O Si Si Si O O O Si Si Si Si O Si O O O O O O Si O O Si O O O O O O O O O Si O O Si O O Hf Hf O O O O Hf O Hf O O O O O O O Hf O O O O Hf Hf O O O Hf Hf O O Hf Hf O O O Hf O O O O O O O Hf Hf O Hf O O O O O O O O Hf O Hf O Hf Hf O O Hf O Hf O Hf O Hf Hf O Pr Eu O Eu O Eu O Eu Eu O O O O O O O Pr O Eu O", "tags": "00010100000110000111010101100011010000111011011010101100001101001110101121222121112211121121222212212221221122112221221111221112121121122122111111111111111111111111", "positions_angstrom": [[4.517, 4.554, 6.012], [3.075, 4.313, 6.705], [4.161, 9.939, 6.029], [8.289, 7.323, 12.032], [8.043, 7.101, 6.095], [4.316, 0.336, 10.058], [4.951, 3.144, 5.356], [3.866, 0.668, 8.51], [1.1, 3.578, 8.372], [8.564, 9.489, 8.461], [5.426, 1.963, 6.372], [9.017, 0.019, 11.047], [9.044, 3.356, 13.033], [9.339, 2.092, 8.1], [1.422, 2.11, 6.265], [8.844, 5.83, 5.498], [1.598, 0.598, 6.845], [8.268, 8.385, 13.228], [4.034, 9.736, 14.237], [8.562, 7.988, 10.587], [9.036, 8.365, 6.157], [3.431, 4.218, 13.591], [6.899, 2.22, 6.938], [9.228, 6.111, 16.663], [2.257, 0.732, 8.324], [5.536, 6.731, 10.982], [9.172, 9.32, 9.937], [7.51, 6.721, 7.592], [4.508, 1.939, 7.726], [8.569, 0.456, 6.203], [2.699, 8.903, 10.553], [1.193, 8.604, 10.918], [5.689, 4.797, 7.119], [5.632, 5.594, 14.345], [2.621, 10.382, 5.81], [6.006, 6.187, 7.891], [9.541, 4.578, 6.214], [8.461, 1.982, 6.719], [5.208, 8.343, 10.9], [5.72, 6.152, 9.476], [0.259, 9.065, 9.702], [9.264, 9.726, 6.993], [0.53, 6.021, 12.381], [4.822, 4.805, 13.09], [1.624, 3.633, 6.819], [0.284, 1.739, 11.993], [10.039, 0.332, 12.297], [5.227, 0.574, 5.558], [6.904, 6.537, 11.843], [0.638, 4.596, 5.955], [1.047, 7.026, 11.213], [5.017, 7.252, 7.17], [9.5, 0.246, 13.834], [4.101, 9.527, 11.036], [9.304, 4.631, 7.847], [4.519, 5.859, 5.021], [5.155, 7.275, 5.544], [0.322, 10.137, 7.038], [9.4, 6.191, 12.397], [4.679, 8.319, 14.715], [6.736, 7.377, 5.16], [10.338, 4.87, 16.715], [4.384, 8.617, 5.123], [4.37, 9.854, 7.669], [0.645, 9.528, 12.215], [9.733, 3.503, 10.315], [10.147, 3.255, 11.886], [8.979, 3.137, 5.697], [3.944, 9.909, 12.608], [10.008, 3.449, 8.732], [0.789, 4.421, 12.193], [1.2, 6.498, 13.761], [3.678, 2.91, 22.459], [2.043, 6.587, 19.876], [8.921, 1.499, 21.973], [3.68, 1.537, 23.933], [1.93, 4.027, 22.157], [2.016, 7.909, 18.32], [0.179, 2.913, 22.454], [7.219, 2.552, 20.296], [5.409, 1.365, 19.851], [1.836, 2.411, 18.123], [5.426, 1.499, 21.973], [3.676, 6.797, 23.904], [5.255, 0.248, 14.683], [9.054, 2.171, 18.1], [3.716, 0.122, 20.135], [1.933, 9.284, 22.145], [5.443, 6.495, 19.799], [6.967, 0.108, 19.81], [7.178, 4.358, 23.977], [8.854, 9.794, 18.559], [3.675, 4.355, 23.979], [0.181, 8.167, 22.425], [5.426, 5.505, 23.543], [8.927, 4.024, 22.162], [6.942, 7.964, 16.513], [3.684, 9.593, 23.963], [8.931, 0.243, 23.551], [0.246, 9.135, 18.422], [5.426, 4.025, 22.167], [0.18, 4.358, 23.972], [7.181, 8.164, 22.429], [1.988, 1.007, 16.384], [0.177, 6.797, 23.897], [5.424, 6.752, 21.951], [0.269, 0.042, 19.914], [8.78, 6.583, 19.879], [5.435, 9.282, 22.148], [1.93, 6.757, 21.947], [1.517, 4.957, 18.949], [9.529, 7.067, 15.418], [7.175, 1.539, 23.934], [0.182, 9.595, 23.963], [0.18, 1.538, 23.924], [8.833, 1.04, 19.829], [3.682, 8.165, 22.427], [7.175, 6.798, 23.906], [5.643, 1.411, 16.344], [3.669, 7.957, 20.357], [9.268, 4.768, 19.237], [7.326, 0.041, 16.419], [8.922, 6.754, 21.948], [7.185, 9.594, 23.968], [7.092, 5.428, 20.126], [3.642, 2.636, 20.267], [9.405, 7.167, 17.975], [1.93, 5.505, 23.536], [3.306, 5.254, 16.512], [7.176, 2.911, 22.46], [0.224, 2.59, 20.275], [6.934, 9.2, 18.112], [8.928, 5.505, 23.538], [0.149, 7.689, 20.238], [7.199, 7.941, 19.987], [5.433, 0.243, 23.552], [1.934, 1.501, 21.971], [0.139, 3.647, 18.376], [8.93, 9.282, 22.146], [1.934, 0.243, 23.549], [3.691, 1.986, 16.166], [1.951, 1.316, 19.877], [3.651, 9.183, 18.748], [3.738, 5.468, 20.017], [1.821, 4.46, 15.005], [7.421, 4.208, 14.162], [7.16, 2.576, 15.678], [6.864, 9.064, 14.734], [0.155, 10.044, 16.514], [9.121, 1.305, 15.87], [2.098, 10.412, 18.147], [3.62, 4.02, 18.317], [7.277, 3.964, 18.442], [2.594, 10.052, 14.957], [5.532, 2.517, 18.157], [7.807, 5.305, 16.554], [5.95, 3.715, 12.736], [5.139, 7.886, 18.266], [5.163, 10.437, 17.908], [0.637, 2.24, 15.689], [0.315, 8.61, 14.561], [5.503, 5.252, 18.124], [5.19, 6.464, 16.266], [4.481, 5.881, 11.854]]}, "structure_after_r2SCAN": {"cell_angstrom": [10.5, 10.5, 29.0], "elements": "Si O Si Si Si O O Si O O Si O O O O O Si O Si O O O O Si O Si Si O O O O Si O O O Si Si Si O O O Si Si Si Si O Si O O O O O O Si O O Si O O O O O O O O O Si O O Si O O Hf Hf O O O O Hf O Hf O O O O O O O Hf O O O O Hf Hf O O O Hf Hf O O Hf Hf O O O Hf O O O O O O O Hf Hf O Hf O O O O O O O O Hf O Hf O Hf Hf O O Hf O Hf O Hf O Hf Hf O Pr Eu O Eu O Eu O Eu Eu O O O O O O O Pr O Eu O", "tags": "00010100000110000111010101100011010000111011011010101100001101001110101121222121112211121121222212212221221122112221221111221112121121122122111111111111111111111111", "positions_angstrom": [[4.517, 4.554, 6.012], [3.075, 4.313, 6.705], [4.161, 9.939, 6.029], [8.476, 7.208, 11.896], [8.043, 7.101, 6.095], [4.355, 0.336, 10.028], [4.951, 3.144, 5.356], [3.866, 0.668, 8.51], [1.1, 3.578, 8.372], [8.564, 9.489, 8.461], [5.426, 1.963, 6.372], [9.172, -0.119, 10.928], [9.323, 3.086, 13.09], [9.339, 2.092, 8.1], [1.422, 2.11, 6.265], [8.844, 5.83, 5.498], [1.598, 0.598, 6.845], [8.632, 8.32, 13.02], [4.175, 9.767, 14.029], [8.726, 7.798, 10.421], [9.036, 8.365, 6.157], [3.607, 3.94, 13.303], [6.899, 2.22, 6.938], [9.466, 6.117, 16.383], [2.257, 0.732, 8.324], [5.631, 6.742, 10.97], [9.294, 9.179, 9.835], [7.51, 6.721, 7.592], [4.508, 1.939, 7.726], [8.569, 0.456, 6.203], [2.861, 8.718, 10.321], [1.343, 8.451, 10.687], [5.689, 4.797, 7.119], [5.661, 5.454, 14.178], [2.621, 10.382, 5.81], [6.006, 6.187, 7.891], [9.541, 4.578, 6.214], [8.461, 1.982, 6.719], [5.361, 8.366, 10.879], [5.792, 6.15, 9.476], [0.368, 8.928, 9.507], [9.264, 9.726, 6.993], [0.65, 5.909, 12.202], [4.943, 4.674, 12.878], [1.624, 3.633, 6.819], [0.499, 1.618, 11.739], [10.269, 0.212, 12.086], [5.227, 0.574, 5.558], [7.002, 6.565, 11.852], [0.638, 4.596, 5.955], [1.105, 6.884, 10.987], [5.017, 7.252, 7.17], [9.747, 0.144, 13.617], [4.166, 9.472, 10.909], [9.304, 4.631, 7.847], [4.519, 5.859, 5.021], [5.155, 7.275, 5.544], [0.322, 10.137, 7.038], [9.492, 5.971, 12.248], [4.884, 8.362, 14.426], [6.736, 7.377, 5.16], [10.538, 4.838, 16.442], [4.384, 8.617, 5.123], [4.37, 9.854, 7.669], [0.865, 9.413, 11.987], [9.741, 3.47, 10.324], [10.314, 3.113, 11.821], [8.979, 3.137, 5.697], [3.876, 9.885, 12.438], [10.008, 3.449, 8.732], [0.938, 4.303, 12.084], [1.366, 6.447, 13.528], [3.824, 2.889, 22.135], [2.194, 6.616, 19.563], [9.067, 1.478, 21.65], [3.826, 1.517, 23.61], [2.077, 4.007, 21.833], [2.181, 7.937, 18.009], [0.325, 2.893, 22.131], [7.365, 2.542, 19.998], [5.56, 1.382, 19.554], [1.938, 2.403, 17.841], [5.573, 1.479, 21.649], [3.822, 6.777, 23.581], [5.378, 0.323, 14.386], [9.238, 2.185, 17.801], [3.883, 0.136, 19.846], [2.079, 9.264, 21.821], [5.604, 6.52, 19.482], [7.107, 0.131, 19.464], [7.325, 4.338, 23.654], [9.006, 9.792, 18.264], [3.821, 4.335, 23.656], [0.328, 8.147, 22.102], [5.573, 5.485, 23.219], [9.073, 4.004, 21.839], [7.128, 8.031, 16.218], [3.83, 9.573, 23.64], [9.078, 0.223, 23.227], [0.4, 9.168, 18.133], [5.572, 4.005, 21.844], [0.327, 4.338, 23.648], [7.327, 8.144, 22.106], [2.14, 1.027, 16.154], [0.324, 6.777, 23.573], [5.57, 6.732, 21.627], [0.405, 0.069, 19.61], [8.93, 6.611, 19.574], [5.582, 9.262, 21.824], [2.077, 6.737, 21.623], [1.658, 4.962, 18.712], [9.766, 7.063, 15.144], [7.322, 1.519, 23.611], [0.329, 9.575, 23.64], [0.327, 1.518, 23.601], [8.98, 1.045, 19.508], [3.829, 8.145, 22.103], [7.322, 6.778, 23.582], [5.77, 1.463, 16.06], [3.806, 7.979, 20.049], [9.429, 4.802, 18.955], [7.471, 0.137, 16.139], [9.069, 6.734, 21.624], [7.331, 9.574, 23.645], [7.246, 5.459, 19.788], [3.782, 2.63, 19.972], [9.618, 7.169, 17.691], [2.076, 5.485, 23.212], [3.344, 5.331, 16.214], [7.322, 2.891, 22.137], [0.374, 2.596, 19.989], [7.084, 9.256, 17.801], [9.074, 5.485, 23.214], [0.308, 7.709, 19.942], [7.359, 7.96, 19.703], [5.58, 0.223, 23.228], [2.08, 1.481, 21.648], [0.289, 3.665, 18.146], [9.077, 9.262, 21.822], [2.08, 0.223, 23.226], [3.818, 2.038, 15.928], [2.101, 1.311, 19.586], [3.808, 9.217, 18.464], [3.893, 5.517, 19.69], [1.976, 4.394, 14.708], [7.65, 4.377, 13.904], [7.241, 2.697, 15.433], [7.109, 9.144, 14.424], [0.35, 10.067, 16.254], [9.27, 1.495, 15.448], [2.253, 10.434, 17.908], [3.754, 4.02, 17.992], [7.434, 3.977, 18.058], [2.773, 10.015, 14.832], [5.669, 2.52, 17.87], [8.034, 5.347, 16.238], [6.202, 3.775, 12.42], [5.32, 7.954, 18.004], [5.288, 10.462, 17.575], [0.878, 2.265, 15.344], [0.557, 8.633, 14.351], [5.637, 5.312, 17.798], [5.211, 6.567, 15.967], [4.549, 5.888, 11.785]]}, "notes_on_the_results": {"known_limit": "Where our DFT code holds a lanthanide's 4f shell in the core, it uses pslibrary's PAW files with an added f projector. That projector was set by agreement with VASP, so a repeat in VASP isn't wholly independent. "}, "run_times": ["melt and quench of 2 cells with the learned potential PET-MAD, 64 runs (164 atoms): 2,054 to 5,279 s each on 4 vCPUs (AMD EPYC, Intel Xeon).", "r²SCAN relaxation in VASP, 128 runs (164 atoms): 1,186 to 5,922 s each on 16 vCPUs (AMD EPYC, Intel Xeon).", "HSE06 single point in VASP, 4 runs (164 atoms): 1,214 to 2,394 s each on 16 vCPUs (AMD EPYC)."]}